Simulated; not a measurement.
{"formula": "Ba3Te2O9", "space_group": "R-3c", "property": "relaxed structure and formation energy", "method": {"name": "r²SCAN", "program": "our DFT code", "known_error": "On oxides and halides in our tests, it missed measured formation enthalpies by 0.07 eV per atom and volumes by 1% on average. Its competing phases and elements may have used any of our builds. Put on one zero, their energies agreed within 0.13 meV per atom in nine of ten, but about one magnetic run in fifty ended in another state."}, "notes": ["A learned potential took the relaxation's first steps, and DFT finished it. No distortion of lower symmetry was looked for, except any that an order of spins or orbitals brings, so the crystal may be unstable against one.", "The values with spin–orbit coupling rest on a further run, with no atom moved. All the others leave it out. In our tests on six compounds, our DFT code and VASP differed by 0.01 eV per atom on average in the coupling's effect on the formation energy.", "The hull is built from a list of measured and predicted phases of these elements, in the same method. Most of those were relaxed by a learned potential and then loosely by DFT, which in a few left the potential's cell as it was.", "A label such as O1 counts that element's sites, in the structure's order.", "The formation energy is relative to bcc Ba, trigonal Te and O₂ molecules.", "The gap in r²SCAN is typically 20 to 30% too narrow, by our tests."], "values": {"formation_energy_eV_per_atom": -2.15, "energy_above_hull_meV_per_atom": 7, "cohesive_energy_eV_per_atom": 4.74, "band_gap_eV": 3.4, "gap_is_direct": true, "least_direct_gap_eV": 3.4, "density_g_per_cm3": 6.3, "volume_Å3_per_atom": 15.28, "magnetic_order": "none", "formation_energy_with_spin_orbit_eV_per_atom": -2.14, "band_gap_with_spin_orbit_eV": 3.41, "least_direct_gap_with_spin_orbit_eV": 3.41, "dimensions_of_bonding": 3, "is_polar": false, "nearest_neighbours_Å": {"Te–O": 1.86, "Ba–O": 2.86}, "neighbours": {"Ba": "12 O at 2.86 to 3.05 Å [BaO₁₂ anticuboctahedron]", "Te": "6 O (3 at 1.86 and 3 at 2.05 Å)", "O1": "2 Te at 2.05 Å (90° apart) and 4 Ba (2 at 3.00 and 2 at 3.05 Å)", "O2": "1 Te at 1.86 Å and 4 Ba (1 at 2.86, 2 at 2.92 and 1 at 3.03 Å)"}, "lowest_mixture_of_other_formulas": [{"formula": "BaTeO4", "space_group": "Pbcn", "share_of_atoms": 0.643, "formation_energy_eV_per_atom": -1.948, "structure_is_from": "the Materials Project"}, {"formula": "Ba3TeO6", "space_group": "P-1", "share_of_atoms": 0.357, "formation_energy_eV_per_atom": -2.497, "structure_is_by_analogy": true}], "energy_above_that_mixture_meV_per_atom": -6}, "measured": ["Measured on Ba3Te2O9 (P63/mmc): volume 15.19 Å³/atom (diffraction)."], "structure": {"cell": {"a": 10.184, "c": 14.294}, "sites": [["Ba", "18e", 0.3389, 0, 0.25], ["Te", "12c", 0, 0, 0.1489], ["O", "18e", 0.8571, 0, 0.25], ["O", "36f", 0.0024, 0.1664, 0.4072]], "relaxed_in": "r²SCAN", "before_relaxation": {"source": "a calculated one from the Alexandria database", "space_group": "R-3c", "cell": {"a": 10.299, "c": 14.678}, "sites": [["Ba", "18e", 0.3379, 0, 0.25], ["Te", "12c", 0, 0, 0.1503], ["O", "18e", 0.8567, 0, 0.25], ["O", "36f", 0.0021, 0.1666, 0.4052]]}}, "notes_on_the_results": {"notes": ["Through its 12 O, Ba shares faces with 8 Ba and 4 Te, and corners with 6 Ba and 4 Te. Through its 6 O, Te shares faces with 6 Ba and 1 Te, and corners with 6 Ba.", "The crystal lies 7 meV per atom above another structure of this formula, a measured one (COD 1524605) in space group P6_3/mmc. That structure has a formation energy of −2.157 eV per atom and 15.4 Å³ per atom, and is listed with 28 atoms in its primitive cell. On its own mesh of k-points, that structure's gap is 3.4 eV in r²SCAN.", "No moments survive from a start with parallel spins.", "The band gap is direct, at Γ."]}, "run_times": {"relaxation_and_ground_state": ["The learned potential PET-MAD, first guess at the structure, which DFT may not use (28 atoms): 17 s on 4 vCPUs (AMD EPYC).", "Our DFT code, r²SCAN single point, 2 runs (28 atoms, 3×3×3 k-mesh): 13 s and 19 s (spin-polarised) on 4 vCPUs (AMD EPYC).", "Our DFT code, r²SCAN single point (28 atoms, 108 k-points): 8 s on 16 vCPUs (Intel Xeon).", "Our DFT code, r²SCAN relaxation (28 atoms, 3×3×3 k-mesh, 5 steps): 10 s on 16 vCPUs (AMD EPYC).", "Our DFT code, r²SCAN single point with band energies (28 atoms, 3×3×3 k-mesh, bands at 29 k-points): 10 s on 16 vCPUs (AMD EPYC).", "Our DFT code, r²SCAN single point with band energies (28 atoms, 3×3×3 k-mesh, bands at 3 k-points): 15 s on 4 vCPUs (AMD EPYC).", "Our DFT code, r²SCAN+SOC single point with band energies (28 atoms, 3×3×3 k-mesh, bands at 7 k-points): 18 s on 16 vCPUs (AMD EPYC).", "Together these used 17 vCPU-minutes."]}}